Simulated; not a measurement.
{"formula": "ScRh3Sb2", "space_group": "C2/m", "property": "Mössbauer parameters", "of": {"nucleus": "121Sb"}, "method": {"name": "r²SCAN", "program": "dft", "known_error": "In our tests its isomer shifts missed 16 measured ones by 0.5 mm/s on average, and its quadrupole couplings missed 83 measured ones of various elements, three of them Sb's, by 10% in the median."}, "notes": ["The parameters are for atoms at rest. Velocities are for the γ ray of 37.13 keV. The coupling is eQVzz, for the ground level's tabulated quadrupole moment Q of −543 mb (Stone, IAEA, INDC(NDS)-0833, 2021). A site's number counts its element's sites in the structure's order.", "The isomer shift is against InSb, from the density at the nucleus by a straight line that is fitted to the measured shifts of 16 sites. In our tests that line put InSb itself at +0.47 mm/s, and not at zero. How well it ranks similar crystals hasn't been tested.", "Spin–orbit coupling is left out, which can move the gradients at and beside Sb. In our tests it moved some heavy elements' by next to nothing, and Bi's in Bi₂Se₃ by over half."], "caution": "The crystal's structure or ground state is in some doubt; see the notes after the results.", "structure": {"cell": {"a": 18.146, "b": 4.167, "c": 9.352, "beta": 110.74}, "sites": [["Sc", "2a", 0, 0, 0], ["Sc", "4i", 0.1345, 0, 0.7043], ["Rh", "2d", 0, 0.5, 0.5], ["Rh", "4i", 0.035, 0, 0.3158], ["Rh", "4i", 0.2078, 0, 0.4068], ["Rh", "4i", 0.3089, 0, 0.0467], ["Rh", "4i", 0.3987, 0, 0.8387], ["Sb", "4i", 0.189, 0, 0.1269], ["Sb", "4i", 0.3621, 0, 0.5365], ["Sb", "4i", 0.4551, 0, 0.1904]], "relaxed_in": "r²SCAN", "starting_structure": "a guess, made by putting other elements into a known structure and scaling its cell"}, "values": {"sites": {"Sb1": {"isomer_shift_mm_per_s": 2.06, "quadrupole_coupling_mm_per_s": 6.1, "Vzz_1e21_V_per_m2": -13.9, "asymmetry": 0.73, "Vzz_axis": "at 38° to its shortest bond (to Rh)"}, "Sb2": {"isomer_shift_mm_per_s": 2.35, "quadrupole_coupling_mm_per_s": -2.9, "Vzz_1e21_V_per_m2": 6.61, "asymmetry": 0.54, "Vzz_axis": "at 85° to its shortest bond (to Rh)"}, "Sb3": {"isomer_shift_mm_per_s": 2.46, "quadrupole_coupling_mm_per_s": -5.7, "Vzz_1e21_V_per_m2": 13.0, "asymmetry": 0.2, "Vzz_axis": "towards a neighbouring Rh"}}, "mean_isomer_shift_mm_per_s": 2.29}, "ground_state": {"method": "r²SCAN", "program": "dft", "energy_above_hull_meV_per_atom": 122, "magnetic_order": "none"}, "notes_on_the_results": {"notes": ["By Löwdin's projections, Sb1's valence shell holds 1.54 s and 3.39 p electrons, of which the p orbital along the axis of Vzz holds 1.17 electrons, and the two across it 1.11 each on average; Sb2's valence shell holds 1.52 s and 3.47 p electrons, of which the p orbital along the axis of Vzz holds 1.12 electrons, and the two across it 1.17 each on average; Sb3's valence shell holds 1.49 s and 3.49 p electrons, of which the p orbital along the axis of Vzz holds 1.14 electrons, and the two across it 1.18 each on average. These counts move charge from anions to cations, so they compare only between sites with like neighbours, and to about 0.03 electron. In our tests an imbalance of under 0.2 electron followed the gradient poorly. In a few test crystals an s electron was worth about −19 mm/s of shift, and a p electron +1.", "The remaining notes are on the crystal's structure and ground state.", "The crystal's relaxation moved far from the starting structure."]}, "run_times": {"this_property": ["r²SCAN single point with electric field gradients, 2 runs (18 atoms): 19 s (288 k-points) and 1.7 min (648 k-points) on 16 vCPUs.", "r²SCAN single point (18 atoms, 288 k-points): 50 s on 16 vCPUs (Intel Xeon).", "Together these used 46 vCPU-minutes."]}}